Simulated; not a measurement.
{"material": "Ca₂In on α-Ga₂O₃(11-20)", "family": "contacts to zinc oxide and gallium oxide", "design": {"semiconductor": "alpha-Ga2O3", "face": "(11-20)", "contact": "Ca2In"}, "name": "Ca₂In on α-Ga₂O₃(11-20)", "semiconductor": "alpha-Ga2O3", "semiconductor_face": "(11-20)", "contact": "Ca2In", "contact_structure": "relaxed from COD 7222694", "contact_space_group": "Pnma", "spin": "none, so any magnetic order is left out", "terminating_element": null, "segregated_element": null, "method": "Periodic cells of alternating semiconductor and contact, each with two interfaces and its own orientation of the contact, which takes the strain. The learned potential PET-MAD chose each cell's endings and arrangement. Our DFT code then relaxed all but the semiconductor's middle in r²SCAN (PAW, 480 eV). A barrier joins r²SCAN's Fermi level to the bulk's HSE06 band edges through the electrostatic potential in that middle, with spin–orbit coupling in the valence edge. It and the interface energy are means of the cell's two interfaces. The interface energy is against the bulk semiconductor and the strained contact, whose strain energy is the learned potential's, at the chemical potentials given, which are in the middle of any range that is left free, and against the pure element for any added atoms. That with no reservoir has each cell at the potentials that favour it least, of those that the two crystals allow. A relaxation has settled once its forces are under 0.12 eV/Å and the next step promises under 0.03 eV, or once they are under 0.35 eV/Å and two steps have gained under 0.03 eV.", "check_against_measurements": {"summary": "This method failed its comparison with measurements on such contacts. Against published electron barriers of 28 contacts on ZnO and β-Ga₂O₃, it was 0.57 eV off (root mean square), and 0.28 eV too low on average. The difference between two contacts was 0.75 eV off, which is worse than the 0.25 eV of predicting none, as it makes barriers vary with the metal far more than measured ones do. Compounds and interface energies are unchecked. That comparison came before the search was made to favour stoichiometric faces, and a rerun of most of its cases was still worse than predicting none. The calculated gaps of ZnO and β-Ga₂O₃ are only 2.50 and 4.19 eV, against a measured 3.35 (as quoted in Allen's thesis, University of Canterbury, 2008) and 4.88 (as quoted by Mock et al., Physical Review B 96, 245205, 2017), so hole barriers are probably too low. So these values are this method's, and aren't known to be a real contact's.", "properties": {}}, "notes": ["every interface is clean and at 0 K; the search lets the outer 3 to 4 Å of each crystal mix, which for a reactive metal can take up most or all of the contact, as that may be only 11 Å thick", "the search is short and can miss the lowest arrangement, and the barriers have no image lowering or band bending", "the k-mesh is shifted to leave out the zone's centre, so states at a band's very edge aren't sampled; a negative barrier means that the Fermi level lies in the band, and its size is rough", "VASP supplied the band edges' small steps from the k-mesh to the true extrema, and the spin–orbit shift", "in choosing the cells, any more or less O than a stoichiometric face has was priced at whichever end of the semiconductor's range of chemical potentials favours it least"], "caution": "Some of these results are doubtful; see the notes after them.", "electron_barrier_eV": 0.75, "hole_barrier_eV": 3.88, "hse06_band_gap_eV": 4.62, "interface_energy_J_per_m2": -4.48, "interface_energy_with_no_reservoir_J_per_m2": -1.82, "values_are": "means over the cells", "cells_without_a_result": 0, "barrier_standard_error_eV": 1.61, "barrier_standard_error_is": "from the difference between a cell's two interfaces", "chemical_potentials_against_the_elements_eV": {"Ga": -2.59, "O": -1.72, "Ca": -0.35, "In": -0.7}, "cells": [{"contact_face": "(001)", "contact_strains_percent": [4.5, -4.7], "area_angstrom2": 38.7, "formula": "Ca19Ga32In6O54", "electron_barrier_eV": 0.75, "hole_barrier_eV": 3.88, "interface_energy_J_per_m2": -4.48, "rough_electron_barriers_at_the_semiconductors_upper_and_lower_faces_from_the_field_in_its_middle_eV": [2.36, -0.87], "k_mesh": [6, 4, 1], "largest_force_eV_per_angstrom": 0.504, "relaxation_settled": false, "thickest_mixed_layer_angstrom": 5.0, "contact_atoms": 25, "contact_atoms_over_3.6_angstrom_from_the_semiconductors": 12, "structure_from_the_learned_potential": {"lattice_angstrom": [[5.325, 0.0, 0.0], [0.659, 7.264, 0.0], [-0.023, 2.344, 41.394]], "species": ["In", "O", "Ca", "O", "Ca", "Ca", "O", "O", "Ca", "O", "O", "Ga", "Ga", "Ga", "Ga", "O", "O", "O", "O", "O", "O", "Ga", "Ga", "Ga", "Ga", "O", "O", "O", "O", "O", "O", "Ga", "Ga", "Ga", "Ga", "O", "O", "O", "O", "O", "O", "Ga", "Ga", "Ga", "Ga", "O", "O", "O", "O", "O", "O", "Ga", "Ga", "Ga", "Ga", "O", "O", "O", "O", "O", "O", "Ga", "Ga", "Ga", "Ga", "O", "O", "O", "O", "O", "O", "Ga", "Ga", "Ga", "Ga", "O", "O", "O", "O", "O", "O", "Ga", "Ga", "Ga", "Ca", "O", "O", "Ga", "Ca", "O", "Ca", "O", "O", "Ca", "Ca", "O", "Ca", "Ca", "In", "In", "Ca", "Ca", "In", "Ca", "Ca", "In", "Ca", "Ca", "In", "Ca", "Ca"], "cartesian_positions_angstrom": [[5.384, 0.266, -15.796], [4.432, 4.982, -12.937], [2.376, 1.014, -11.936], [0.208, 1.528, -11.969], [5.732, 6.538, -11.94], [2.951, 4.467, -11.372], [2.38, 6.517, -10.712], [2.896, 1.827, -9.93], [5.469, 1.872, -9.732], [5.204, 6.85, -9.696], [1.347, 4.202, -9.623], [4.751, 4.621, -9.035], [1.543, 6.163, -8.901], [3.079, 0.271, -8.755], [2.74, 3.249, -8.715], [1.249, 0.641, -8.147], [4.552, 2.982, -7.956], [3.25, 5.656, -7.976], [5.843, 5.453, -7.349], [3.584, 0.686, -6.976], [2.104, 3.006, -6.988], [1.643, 1.056, -6.289], [4.385, 6.174, -6.244], [1.911, 4.737, -6.196], [4.049, 2.576, -6.2], [3.872, 4.388, -5.518], [2.419, 6.534, -5.522], [5.529, 1.814, -5.298], [2.842, 1.825, -4.752], [1.181, 4.342, -4.507], [5.123, 6.554, -4.523], [1.357, 2.582, -3.738], [4.298, 1.05, -3.738], [4.627, 4.682, -3.738], [1.687, 6.214, -3.738], [0.873, 0.713, -2.982], [4.781, 2.919, -2.982], [3.157, 5.448, -2.76], [5.819, 5.448, -2.225], [3.536, 0.713, -2.003], [2.119, 2.919, -2.003], [4.349, 6.214, -1.246], [1.965, 4.682, -1.246], [1.635, 1.05, -1.246], [4.019, 2.582, -1.246], [3.865, 4.345, -0.489], [2.449, 6.551, -0.489], [5.49, 1.816, -0.267], [2.827, 1.816, 0.267], [1.203, 4.345, 0.489], [5.111, 6.551, 0.489], [1.357, 2.582, 1.246], [4.298, 1.05, 1.246], [4.627, 4.682, 1.246], [1.687, 6.214, 1.246], [0.873, 0.713, 2.003], [4.781, 2.919, 2.003], [3.157, 5.448, 2.225], [0.494, 5.448, 2.76], [3.536, 0.713, 2.982], [2.119, 2.919, 2.982], [4.349, 6.214, 3.738], [1.965, 4.682, 3.738], [1.635, 1.05, 3.738], [4.019, 2.582, 3.738], [3.873, 4.337, 4.529], [2.448, 6.54, 4.542], [5.495, 1.817, 4.739], [2.809, 1.819, 5.295], [1.257, 4.34, 5.51], [5.086, 6.546, 5.473], [4.324, 1.049, 6.156], [1.356, 2.605, 6.257], [4.599, 4.719, 6.244], [1.719, 6.112, 6.276], [4.78, 2.92, 6.948], [0.885, 0.635, 6.986], [3.185, 5.427, 7.426], [5.772, 5.442, 7.676], [3.673, 0.762, 7.98], [2.019, 2.757, 8.16], [1.804, 0.949, 8.536], [4.442, 6.297, 8.648], [4.118, 2.677, 8.728], [1.674, 4.703, 9.286], [2.754, 6.955, 9.844], [5.27, 5.972, 10.331], [3.691, 5.618, 11.316], [3.543, 1.813, 11.708], [0.396, 1.66, 12.125], [1.124, 6.772, 12.223], [3.942, 6.959, 12.826], [3.223, 2.804, 13.721], [0.886, 2.938, 13.769], [3.471, 4.961, 14.029], [1.13, 5.191, 14.01], [3.398, 1.025, 14.93], [1.024, 5.726, 16.116], [0.72, 1.439, 17.057], [5.924, 4.078, 18.691], [3.285, 2.6, 18.829], [3.717, 6.314, 18.456], [2.177, 4.946, 21.008], [0.607, 0.793, 20.341], [4.853, 4.081, 22.046], [3.312, 0.004, 21.804], [1.243, 6.554, 23.917], [2.418, 2.521, 23.435], [2.686, 4.328, 26.214], [2.834, 0.734, 26.592], [-0.042, 5.283, 27.787]]}, "structure_relaxed_in_r2scan": {"lattice_angstrom": [[5.325, 0.0, 0.0], [0.659, 7.264, 0.0], [0.586, 2.175, 41.531]], "species": ["In", "O", "Ca", "O", "Ca", "Ca", "O", "O", "Ca", "O", "O", "Ga", "Ga", "Ga", "Ga", "O", "O", "O", "O", "O", "O", "Ga", "Ga", "Ga", "Ga", "O", "O", "O", "O", "O", "O", "Ga", "Ga", "Ga", "Ga", "O", "O", "O", "O", "O", "O", "Ga", "Ga", "Ga", "Ga", "O", "O", "O", "O", "O", "O", "Ga", "Ga", "Ga", "Ga", "O", "O", "O", "O", "O", "O", "Ga", "Ga", "Ga", "Ga", "O", "O", "O", "O", "O", "O", "Ga", "Ga", "Ga", "Ga", "O", "O", "O", "O", "O", "O", "Ga", "Ga", "Ga", "Ca", "O", "O", "Ga", "Ca", "O", "Ca", "O", "O", "Ca", "Ca", "O", "Ca", "Ca", "In", "In", "Ca", "Ca", "In", "Ca", "Ca", "In", "Ca", "Ca", "In", "Ca", "Ca"], "cartesian_positions_angstrom": [[5.39, 0.412, -15.812], [4.511, 5.155, -12.856], [2.468, 1.195, -11.968], [0.262, 1.63, -11.942], [5.865, 6.663, -11.948], [3.061, 4.663, -11.296], [2.526, 6.734, -10.486], [2.879, 2.036, -9.916], [5.555, 1.935, -9.721], [5.221, 6.967, -9.699], [1.377, 4.33, -9.62], [4.852, 4.62, -8.957], [1.509, 6.244, -8.823], [3.042, 0.422, -8.902], [2.777, 3.454, -8.639], [1.254, 0.674, -8.12], [4.574, 2.964, -7.928], [3.0, 5.433, -7.79], [5.744, 5.452, -7.345], [3.541, 0.638, -7.038], [2.087, 2.986, -6.97], [1.645, 1.079, -6.294], [4.312, 6.17, -6.241], [1.897, 4.752, -6.217], [4.043, 2.575, -6.19], [3.874, 4.371, -5.478], [2.407, 6.562, -5.497], [5.519, 1.808, -5.286], [2.844, 1.812, -4.756], [1.187, 4.343, -4.515], [5.104, 6.556, -4.529], [1.357, 2.582, -3.738], [4.298, 1.05, -3.738], [4.627, 4.682, -3.738], [1.687, 6.214, -3.738], [0.873, 0.713, -2.982], [4.781, 2.919, -2.982], [3.157, 5.448, -2.76], [5.819, 5.448, -2.225], [3.536, 0.713, -2.003], [2.119, 2.919, -2.003], [4.349, 6.214, -1.246], [1.965, 4.682, -1.246], [1.635, 1.05, -1.246], [4.019, 2.582, -1.246], [3.865, 4.345, -0.489], [2.449, 6.551, -0.489], [5.49, 1.816, -0.267], [2.827, 1.816, 0.267], [1.203, 4.345, 0.489], [5.111, 6.551, 0.489], [1.357, 2.582, 1.246], [4.298, 1.05, 1.246], [4.627, 4.682, 1.246], [1.687, 6.214, 1.246], [0.873, 0.713, 2.003], [4.781, 2.919, 2.003], [3.157, 5.448, 2.225], [0.494, 5.448, 2.76], [3.536, 0.713, 2.982], [2.119, 2.919, 2.982], [4.349, 6.214, 3.738], [1.965, 4.682, 3.738], [1.635, 1.05, 3.738], [4.019, 2.582, 3.738], [3.874, 4.347, 4.48], [2.446, 6.546, 4.496], [5.492, 1.821, 4.697], [2.836, 1.792, 5.241], [1.234, 4.339, 5.464], [5.122, 6.55, 5.432], [4.331, 1.028, 6.2], [1.369, 2.585, 6.222], [4.588, 4.729, 6.235], [1.722, 6.164, 6.279], [4.768, 2.926, 6.923], [0.861, 0.7, 6.973], [3.185, 5.5, 7.299], [5.744, 5.424, 7.666], [3.598, 0.736, 8.006], [2.129, 2.827, 7.951], [1.421, 1.234, 8.831], [4.523, 6.319, 8.689], [4.004, 2.531, 8.647], [1.87, 4.684, 9.103], [3.492, 5.754, 10.183], [5.958, 6.395, 10.298], [4.964, 5.082, 11.235], [4.656, 1.099, 11.389], [0.884, 0.7, 12.96], [2.25, 6.143, 12.172], [4.436, 6.283, 12.836], [3.966, 2.284, 13.462], [1.854, 2.431, 13.818], [4.457, 4.343, 13.923], [1.985, 4.657, 14.086], [4.568, 0.438, 14.401], [2.059, 5.433, 16.05], [1.665, 1.038, 17.23], [6.966, 3.957, 18.789], [4.344, 2.658, 17.764], [4.768, 6.349, 18.612], [2.769, 5.196, 21.141], [1.591, 1.082, 20.405], [5.434, 3.991, 21.853], [4.173, 0.042, 22.035], [1.933, 6.461, 24.064], [3.095, 2.598, 23.72], [3.397, 4.405, 26.374], [3.449, 0.615, 26.788], [0.668, 5.299, 27.999]]}}], "notes_on_the_results": {"notes": ["in cell 1 one or more of the contact's atoms have at least four O neighbours, as in their oxide, which the mixed layer's thickness can miss; the barrier is that of this reacted interface", "in cell 1 the two interfaces together hold much more O than the semiconductor's formula gives, as the search could add and remove atoms; a real contact with less O to draw on could have another barrier", "the relaxation of cell 1 stopped before it had settled, so those values aren't a fully relaxed interface's", "at electron barriers under 0.27 eV the Fermi level is inside r²SCAN's own conduction band, whose electrons may hold the barrier up", "in its cell the two crystals have mixed, so the interface isn't abrupt: the barrier there is that of the mixed layer found, and not of the contact's own crystal and face, and the interface energy includes the heat of that reaction, as far as this thin cell and short search let it go", "the search could add or remove atoms at the chemical potentials given, as if from a reservoir, and the interface energy includes what that gained; had the two crystals been their only source, with pure elements left over, the same cells would give −1.82 J/m², or less if those elements reacted in turn", "in cell 1 the thin contact has sheared, changed its structure or lost its order, as most atoms in its middle have left its crystal's sites, and the interface energy includes what that gained"]}, "run_times": ["structure search with the learned potential PET-MAD (111 atoms): 509 s on 16 vCPUs (AMD EPYC).", "r²SCAN relaxation in our DFT code (111 atoms): 812 s on 16 vCPUs (Intel Xeon).", "r²SCAN single point in our DFT code (111 atoms): 423 s on 16 vCPUs (Intel Xeon)."]}